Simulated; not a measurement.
{"property": "binding of a point defect to a dislocation", "host": "SiC", "host_structure": "4H", "dislocation": "basal 90° Shockley partial", "burgers_vector": "1/3⟨1-100⟩, 1.78 Å long", "line": "⟨11-20⟩", "glide_plane": "(0001)", "core": "C core", "form": "glide set, with the double-period reconstruction", "defect": "interstitial B", "series": ["Interstitials at the basal 90° Shockley partial (C core; double period) in 4H-SiC, by defect", "Interstitial B at the dislocations of 4H-SiC, by dislocation"], "definition": "The defect's energy in the perfect crystal less that at its best place found at the core, each over the same cell without it, so that a positive value means attraction. The defect is defined by the atoms added and removed, and may take any shape. The main value has the Fermi level at the middle of each method's own gap, and on each side the charge that HSE06 makes stable there, among those found. The cores' own bands keep their filling.", "cell": "A periodic cell of 896 atoms, 12.3 Å long along the line, has two straight dislocations of opposite sign, joined by a ribbon of single Shockley stacking fault. Each lies 19 Å from the nearest other, and the cell was strained to cancel its mean stress, except along the line. The two cores are chemically unlike. One dislocation takes the defect.", "method": "Plane-wave PAW DFT in our DFT code, at 0 K, with no vibrations or spin–orbit coupling. Every run has a cutoff of 330 eV (the middle of its fade, and below the program's default for many elements) and Gaussian smearing of 0.01 eV. r²SCAN relaxed the structures, at its own lattice. The values in HSE06 and a dielectric-dependent r²SCAN hybrid (15.1% exact exchange, which is 1/ε∞ in r²SCAN) are single points on those. Each supercell's energy follows our DFT code's search for lower electronic states, magnetic ones included. The reference is a perfect supercell of 896 atoms with the same length along the line. Forces are under 0.02 eV/Å, at the k-point (¼, ¼, ¼). Charged cells have Kumagai and Oba's correction, with r²SCAN's static permittivity (a mean of 10.0), and the two cells are aligned by the potential at the atoms farthest from the cores. A charge counts only where our own test finds its carriers bound to the defect, and not spread through the cell or along a core. A carrier that only a hybrid's own relaxation would trap is missed.", "search": "At the core the learned potential PET-MAD made 96 relaxations, from unlike hollows and other places and from random leaps. At each charge of the main search another learned potential relaxed 76 starts. In 192 more in all, the interstitial had changed places with a near atom. DFT relaxed 28 structures: the lowest of those, and at other charges its own lowest and some with a bond opened. The perfect crystal was searched likewise, with 31 in DFT.", "known_errors": "This kind of calculation missed its small check against measurements. In Si, r²SCAN binds neutral O 44% and neutral B 90% more strongly than measured, and neutral Au 53% more weakly, though measurements average over sites. A weaker check of sites, mostly against images of nitride alloys, passed with 9 of 10: in eight cases in GaN, AlN and diamond (four from one experiment) r²SCAN puts the solute on the observed side of the core, as its size alone would, and in GaN it picks the dislocation that gathers more Al, but not the one that gathers more Mg. Binding energies in other hosts, and the charge levels, are unchecked. In 15 repeats, a cell with 1.8 times the atoms changed r²SCAN's binding by 0.025 eV (3%) on average, and by up to 0.08 eV (20%) for a charged dopant in GaAs. In 5, a longer line changed it by 0.016 eV (1%) on average. In 29 random cases, two searches from different seeds, one twice as wide and neither with exchanges of atoms, gave main values within 0.05 eV in 25. For a vacancy and an interstitial in SiC they differed by 0.6 and 0.7 eV (19 and 66%). In 6 cases the energy at some charge differed by over 0.1 eV, so the other charges and the levels are less sure. On 67 bindings in 14 semiconductors, r²SCAN in VASP differed by 0.024 eV (2%) on average, and at most by 0.18 eV (43%), for Cu in InP. That leaves out five in which VASP ended in another spin state, and those in which it gave no value. In 58 tests of r²SCAN, PBEsol and RPBE on small cells, these settings gave forces within 0.5% of those at 600 eV with the default cores.", "doubts": ["Some of these results are doubtful; see the notes after them."], "charge": {"at_the_core": -1, "in_the_perfect_crystal": 1}, "binding_energy_eV": {"r²SCAN": 5.45, "HSE06": 5.05, "dielectric-dependent r²SCAN hybrid": 5.49}, "agreement": "All find attraction. They span 0.44 eV, or 8% of their mean size.", "by_charge": {"+3": {"r²SCAN at the core": "leaves holes in a band", "r²SCAN in the perfect crystal": "4 C at 1.74–1.75 Å, 0.0 μB"}, "+2": {"r²SCAN at the core": "not calculated", "r²SCAN in the perfect crystal": "3 C at 1.67 Å, 1.0 μB"}, "+1": {"r²SCAN at the core": "2 C at 1.40 Å, 0.0 μB", "r²SCAN in the perfect crystal": "3 C at 1.74 Å, 0.0 μB", "binding_eV": {"r²SCAN": 4.75, "HSE06": 4.62}}, "0": {"r²SCAN at the core": "2 C at 1.51–1.54 Å, 1.0 μB", "r²SCAN in the perfect crystal": "1 C + 1 Si at 1.39–1.87 Å, 1.0 μB", "binding_eV": {"r²SCAN": 6.03}}, "−1": {"r²SCAN at the core": "2 C at 1.51–1.54 Å, 0.0 μB", "r²SCAN in the perfect crystal": "1 C + 1 Si at 1.45–1.88 Å, 0.0 μB", "binding_eV": {"r²SCAN": 7.16, "HSE06": 7.13}}, "−2": {"r²SCAN at the core": "2 C + 1 Si at 1.53–1.91 Å, 1.0 μB, but not stable while the clean core is neutral, so the core itself may hold these carriers", "r²SCAN in the perfect crystal": "not calculated"}, "−3": {"r²SCAN at the core": "leaves electrons in a band", "r²SCAN in the perfect crystal": "leaves electrons in a band"}}, "charge_levels": {"about": "Transitions between the charges that count, in eV above the perfect crystal's valence edge, so with no shallow, hydrogen-like ones. HSE06 has only the charges that r²SCAN makes stable in or near its gap, at the core or in the crystal. The core's are given only within the window in which the clean core stays neutral, as judged by the clean array's bands and by opening a bond to trap two carriers.", "r²SCAN": {"crystal's_gap": 2.61, "in_the_perfect_crystal": {"+3/+2": 0.56, "+2/+1": 1.12, "+1/−1": 2.16}, "window": [0.48, 2.4], "at_the_core": {"+1/−1": 0.96}, "binding_eV_with_the_Fermi_level_at_the_window's_ends": [4.03, 7.16]}, "HSE06": {"crystal's_gap": 3.14, "in_the_perfect_crystal": {"+3/+2": 1.02, "+2/+1": 1.48, "+1/−1": 2.61}, "window": [0.49, 2.91], "at_the_core": {"+1/−1": 1.35}, "binding_eV_with_the_Fermi_level_at_the_window's_ends": [3.09, 7.13]}}, "by_place": {"about": "r²SCAN's binding at each unlike place that it relaxed, with the charge +1 there and in the perfect crystal. It leaves out 4 where the defect didn't hold that charge or the other dislocation changed, which may be lower.", "columns": ["x from the core's middle (Å)", "y", "the clean site's volume (% over the crystal's)", "nearest atoms", "binding (eV)"], "rows": [[-1.3, 0.0, -1.7, "2 C at 1.40 Å", 4.75], [1.2, 0.0, -2.5, "2 C at 1.40 Å", 4.72], [-1.3, 0.0, -0.5, "2 C at 1.39–1.40 Å", 4.15]]}, "structures_in_r²SCAN": {"about": "Of the main states. Atoms are given in Å from the guest, with z along the line, and at the core y normal to (0001). The crystal's nearest neighbours are 1.89 Å apart. An interstitial's clean site is the six nearest atoms of the clean cell. A Löwdin charge depends on its basis, and suits only a comparison of the two places.", "clean_core": {"period_ang": 6.16, "in_6.16_ang_of_line": {"rings_of_3_4_5_or_7_atoms": {"5": 4, "7": 8}, "atoms_without_their_four_usual_neighbours": {"C bonded to 1 C and 3 Si": 4}}, "shortest_and_longest_bonds_ang": {"Si–C": [1.82, 2.0], "C–C": [1.68, 1.69]}, "least_and_greatest_bond_angle_deg": [92, 136]}, "at_the_core": {"ang_from_the_core's_middle": 1.0, "side": "level with its middle", "clean_site's_Voronoi_volume_percent_over_the_crystal's": -0.5, "electron's_potential_energy_at_the_clean_site_over_the_far_atoms'_eV": -0.23, "nearest_atoms": "2 C at 1.51–1.54 Å", "host_atoms_that_moved_over_0.3_bonds": 4, "Lowdin_charge_e": -0.14, "moment_added_to_the_cell_muB": 0.0, "charge_correction_eV": 0.07, "atoms": ["B 0.00 0.00 0.00", "C -0.20 -0.22 1.48", "C 1.45 -0.15 -0.50", "Si -1.57 0.59 -0.95", "Si -0.83 -2.03 1.06", "Si 2.20 0.55 1.04", "Si 1.61 -2.01 -0.52", "C 1.19 -0.25 2.34", "C -1.10 2.46 -0.59", "Si -1.45 0.60 2.56", "Si 2.15 0.58 -2.02", "C 0.85 -2.73 1.00", "Si -1.03 -1.96 -2.16", "C -1.75 -2.55 -0.51", "C -1.64 -0.14 -2.70", "Si 0.82 3.02 -0.53", "C 1.79 2.44 1.02", "C -3.30 -0.01 -0.48", "C 0.73 -2.57 -2.07"]}, "in_the_perfect_crystal": {"nearest_atoms": "3 C at 1.74 Å", "host_atoms_that_moved_over_0.3_bonds": 0, "Lowdin_charge_e": -0.25, "moment_added_to_the_cell_muB": 0.0, "charge_correction_eV": 0.07, "atoms": ["B 0.00 0.00 0.00", "C 1.68 0.43 0.00", "C -0.84 0.44 1.46", "C -0.84 0.44 -1.46", "Si 0.94 1.15 -1.63", "Si 0.94 1.15 1.64", "Si -1.89 1.15 0.00", "Si -0.85 -1.50 -1.47", "Si -0.85 -1.50 1.47", "Si 1.70 -1.50 0.00", "C 0.91 -2.13 -1.58", "C 0.91 -2.13 1.58", "C -1.82 -2.13 0.00"]}}, "notes_on_the_results": {"doubts": ["Atoms over two bonds from the defect moved by up to 1.0 Å, so the core has shifted or been rebuilt, and the value holds for one defect in each 12 Å of line."]}, "run_times": ["r²SCAN relaxation of the host alone in the dipole's cell, with a search for lower electronic states, in our DFT code (896 atoms): 516 s on 32 vCPUs (AMD EPYC).", "a search of a defect's sites and shapes, with the learned potential PET-MAD, 2 runs (896 atoms): 539 to 728 s each on 16 vCPUs (AMD EPYC).", "r²SCAN relaxation of the defect in the dipole's cell, with a search for lower electronic states, in our DFT code, 28 runs (897 atoms): 33 to 194 s each on one H100.", "relaxations with a learned potential, and not DFT, 19 runs (897 atoms): 14 to 42 s each on one shared H100.", "r²SCAN relaxation of the host after the guest has left, in the dipole's cell, with a search for lower electronic states, in our DFT code, 7 runs (896 atoms): 34 to 55 s each on one H100.", "HSE06 single point of the defect in the dipole's cell, with a search for lower electronic states, in our DFT code, 2 runs (897 atoms): 61 to 62 s each on one H100.", "HSE06 single point of the host alone in the dipole's cell, with a search for lower electronic states, in our DFT code (896 atoms): 58 s on one H200.", "r²SCAN relaxation of carriers that the clean core traps, in the dipole's cell, with a search for lower electronic states, in our DFT code, 2 runs (896 atoms): 707 to 1,144 s each on 32 vCPUs (AMD EPYC).", "HSE06 single point of carriers that the clean core traps, in the dipole's cell, with a search for lower electronic states, in our DFT code (896 atoms): 91 s on one H200.", "dielectric-dependent r²SCAN hybrid single point of the defect in the dipole's cell, with a search for lower electronic states, in our DFT code (897 atoms): 87 s on one H100.", "dielectric-dependent r²SCAN hybrid single point of the host alone in the dipole's cell, with a search for lower electronic states, in our DFT code (896 atoms): 86 s on one H100.", "r²SCAN relaxation of the host alone in the perfect supercell, with a search for lower electronic states, in our DFT code (896 atoms): 455 s on 32 vCPUs (AMD EPYC).", "r²SCAN relaxation of the defect in the perfect supercell, with a search for lower electronic states, in our DFT code, 31 runs (897 atoms): 32 to 83 s each on one H100.", "HSE06 single point of the defect in the perfect supercell, with a search for lower electronic states, in our DFT code, 4 runs (897 atoms): 61 to 62 s each on one H100.", "HSE06 single point of the host alone in the perfect supercell, with a search for lower electronic states, in our DFT code (896 atoms): 61 s on one H200.", "dielectric-dependent r²SCAN hybrid single point of the defect in the perfect supercell, with a search for lower electronic states, in our DFT code (897 atoms): 85 s on one H100.", "dielectric-dependent r²SCAN hybrid single point of the host alone in the perfect supercell, with a search for lower electronic states, in our DFT code (896 atoms): 88 s on one H100."]}